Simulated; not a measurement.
{"formula": "Na2HgMnI6", "space_group": "R3", "property": "refractive index and optical absorption", "method": {"name": "r²SCAN+U+rVV10 by independent particles, moved to HSE06's gap, without excitons, local fields, phonons or spin–orbit coupling", "program": "dft", "known_error": "We have no test on magnets, and in our tests on 54 other crystals with direct gaps over 1.2 eV, it missed the refractive index measured below the gap by 3% on average."}, "notes": ["In a magnet one shift for all transitions is crude, and those within an ion's own shell, which colour many such crystals, are missing. If p, d or f levels of Hg and I form a band edge, spin–orbit coupling mixes them, which can brighten a weak or forbidden transition, though not one that parity forbids.", "Spin–orbit coupling, which is left out, narrows the band gap by an estimated 0.22 eV, and may move the onsets by as much.", "The onsets share the error of HSE06's gap. We have no test on such magnets, and in our tests on 44 magnetic insulators of 3d metals HSE06 missed the measured gap by 0.7 eV on average.", "The remaining notes are on the crystal's structure and ground state.", "In our tests on five chlorides and bromides, the gap in r²SCAN with a U was up to 1.5 eV too narrow.", "With spin–orbit coupling a gap in r²SCAN+U+rVV10 is usually too narrow, so it needn't be nearer the real one than the gap without.", "r²SCAN+U+rVV10 can choose the wrong magnetic order, or give one to a crystal that really has none."], "caution": "Some of these results are doubtful; see the notes after them.", "values": {"refractive_index_at_long_wavelengths": 2.12, "electronic_permittivity": 4.51, "refractive_index_at_589_nm": 2.27, "refractive_index_at_589_nm_by_polarisation": {"across c": 2.29, "along c": 2.21}, "birefringence_at_long_wavelengths": 0.054, "birefringence_at_589_nm": 0.084, "abbe_number": null, "onset_of_direct_absorption_at_1_per_μm_eV": 2.71, "onset_above_band_gap_eV": 0.1, "onset_of_direct_absorption_at_10_per_μm_eV": 3.04, "direct_absorption_at_589_nm_per_μm": 0, "efficiency_of_an_ideal_solar_cell_0.5_μm_thick_by_direct_absorption_percent": 8.4}, "structure": {"cell": {"a": 7.498, "c": 22.037}, "sites": [["Na", "3a", 0, 0, 0], ["Na", "3a", 0, 0, 0.4952], ["Hg", "3a", 0, 0, 0.1662], ["Mn", "3a", 0, 0, 0.8282], ["I", "9b", 0.0073, 0.6849, 0.9076], ["I", "9b", 0.0104, 0.354, 0.4182]], "relaxed_in": "r²SCAN+U+rVV10 (U = 1.7 eV on Mn)", "starting_structure": "a calculated one from the Alexandria database"}, "ground_state": {"method": "r²SCAN+U+rVV10", "program": "dft", "energy_above_hull_meV_per_atom": 46, "magnetic_order": "antiferromagnetic"}, "notes_on_the_results": {"notes": ["Every transition is moved up by 0.59 eV, which makes the least direct gap 2.61 eV, as in HSE06. That is also its band gap.", "The transition across r²SCAN+U+rVV10's least direct gap is forbidden or nearly so: its Kane energy 2|p|²/m is under 0.01 eV. The first transition at that point whose mean Kane energy is 1 eV or more lies 0.97 eV higher.", "The polarisations' onsets lie close together: their spread, from where one reaches 1 per μm to where all do, is 0.04 eV.", "Up to 10 eV, the mean ε₂, smoothed by 0.1 eV, has peaks of 2.8 at 4.0 eV, 3.1 at 5.3 eV and 6.7 at 6.7 eV.", "The mean index rises by 0.1655 from 656 to 486 nm, for an Abbe number of 7.7, which doesn't count, since the crystal absorbs at or near those wavelengths.", "Sunlight (AM1.5G) offers 4.9 mA/cm² above the band gap of 2.61 eV, of which a film 500 nm thick on a mirror, with no reflection at its front, absorbs 4.0. With only the radiative loss of a perfect absorber with that gap, a film's efficiency would be 8.4%.", "The order of its spins splits polarisations that the given structure makes alike, so the spread of the onsets is unsure, and the birefringence may owe something to that order.", "The remaining notes are on the crystal's structure and ground state.", "The spins lie 7.5 Å or more apart and hardly couple, so they would be paramagnetic at all but the lowest temperatures.", "The ground state's band edges weren't searched for again with spin–orbit coupling, so its gap with that may be too wide."]}, "run_times": {"this_property": ["HSE06 single point with band energies (20 atoms, 12 k-points, bands at 10 k-points, spin-polarised): 2.7 min on 32 vCPUs (AMD EPYC).", "r²SCAN+U+rVV10 single point with independent-particle optics (20 atoms, 64 k-points, 286 bands, k·p interpolation between the k-points, spin-polarised): 3.3 min on 16 vCPUs (AMD EPYC).", "r²SCAN+U+rVV10 single point with independent-particle optics (20 atoms, 64 k-points, 1 k-point for the optics, 51 empty bands, spin-polarised): 93 s on 16 vCPUs (AMD EPYC).", "Together these used 2.7 vCPU-hours."]}}